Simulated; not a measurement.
{"formula": "YRh2Si2", "space_group": "I4/mmm", "property": "surface energy and work function", "of": {"face": "(1 0 1)", "terminations": ["Rh, with Si at 0.48 Å beneath it as cut", "Y, with Rh at 0.94 Å beneath it as cut"]}, "method": {"name": "r²SCAN on a slab", "program": "dft", "known_error": "In our r²SCAN tests, work functions were 0.2 eV too low on average and up to 0.7 (37 faces of 16 crystals), and five elements' mean surface energies within 21% of measurement; compounds' are untested."}, "notes": ["The surface stress is rough: in our test on one face of a metal, it went from 0.8 to 1.9 N/m with the mesh and the thickness.", "The cut breaks 18.4 Y–Rh (3.21 Å), 18.4 Y–Si (3.11 Å), 9.2 Rh–Rh (2.86 Å) and 9.2 Rh–Si (2.39 Å) bonds per nm², for the two new faces together.", "The slab's two sides differ, so its energy and stress are their means, and any pair of numbers is in the order of the terminations.", "The slab is bare and stoichiometric. A learned potential (PET-OMat) chose its cut and starting positions, from which r²SCAN relaxed it, with its middle held. A reconstruction may have been missed, and no other thickness was tried."], "values": {"mean_surface_energy_J_per_m2": 2.1, "work_function_eV": [4.81, 2.66], "mean_tensile_surface_stress_averaged_over_directions_N_per_m": 0.9, "outer_atoms_move_out_from_slab_middle_A": [{"Rh": -0.18}, {"Y": -0.21}]}, "structure": {"cell": {"a": 4.039, "c": 9.961}, "sites": [["Y", "2a", 0, 0, 0], ["Rh", "4d", 0, 0.5, 0.25], ["Si", "4e", 0, 0, 0.3774]], "relaxed_in": "r²SCAN", "starting_structure": "a calculated one from the Materials Project", "slab": {"atoms": 20, "thickness_A": 15.0, "surface_cell": {"a": 4.04, "b": 5.74, "gamma": 110.6}}}, "ground_state": {"method": "r²SCAN", "program": "dft", "energy_above_hull_meV_per_atom": 0, "magnetic_order": "none"}, "notes_on_the_results": {"notes": ["Another cut of this face gives 2.12 J/m²."]}, "run_times": {"this_property": ["The learned potential PET-OMat, first guess at the structure, which DFT may not use (5 atoms): 10 s on 4 vCPUs (AMD EPYC).", "The learned potential PET-OMat, screening and relaxations of candidate slabs, 3 runs (at most 112 atoms): from 33 s (1 face) to 96 s (13 faces) on 16 vCPUs, summing to 2.8 min.", "r²SCAN relaxation in a fixed cell, 5 runs (cell with vacuum): from 11 s (15 atoms, 81 k-points, 5 steps) to 49 s (40 atoms, 36 k-points, 7 steps) on 16 vCPUs (AMD EPYC), summing to 2.9 min.", "r²SCAN single point, 4 runs: from 18 s (5 atoms, 14×14×14 k-mesh) to 81 s (5 atoms, 2,548 k-points) on 4 vCPUs (AMD EPYC), summing to 3.0 min.", "r²SCAN single point, 6 runs: from 14 s (10 atoms, 1,512 k-points) to 93 s (20 atoms, 196 k-points, cell with vacuum) on 16 vCPUs, summing to 4.2 min.", "Together these used 2.9 vCPU-hours.", "These runs were for 5 cuts of its faces together."]}}